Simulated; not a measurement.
{"formula": "RuSbS", "space_group": "P2_1/c", "property": "surface energy and band edges", "of": {"face": "(0 1 0)", "termination": "SbS, with Ru at 0.73 Å beneath it as cut"}, "method": {"name": "r²SCAN on a slab, with HSE06 for the band edges that are marked so", "program": "dft", "known_error": "In our tests on ten faces, ionisation energies were on average 0.4 eV off in HSE06 and 0.8 in r²SCAN, and up to 1.1 and 1.7 too low (MgO), and seven faces' affinities 0.3 and 0.4 eV off on average, and up to 0.9 and 1.2; the surface energy is untested."}, "notes": ["The band edges are the crystal's own, and leave out the face's states in the gap.", "The slab is bare and stoichiometric. A learned potential (PET-OMat) chose its cut and starting positions, from which r²SCAN relaxed it, with its middle held. A reconstruction may have been missed.", "The values leave out spin–orbit coupling."], "caution": "The crystal's structure or ground state is in some doubt; see the notes after the results.", "structure": {"cell": {"a": 6.221, "b": 6.158, "c": 6.232, "beta": 111.59}, "sites": [["Ru", "4e", 0.204, 0.0124, 0.1974], ["Sb", "4e", 0.3506, 0.6287, 0.1291], ["S", "4e", 0.1471, 0.1321, 0.8204]], "relaxed_in": "r²SCAN", "starting_structure": "a calculated one from the Materials Project", "slab": {"atoms": 36, "thickness_A": 18.5, "surface_cell": {"a": 6.22, "b": 6.23, "gamma": 111.6}}}, "values": {"surface_energy_J_per_m2": 1.12, "ionisation_energy_eV": 5.24, "electron_affinity_eV": 4.18, "ionisation_energy_hse06_eV": 5.47, "electron_affinity_hse06_eV": 3.92, "gap_at_face_eV": 0.34, "filled_surface_states_above_valence_top_eV": 0.43, "empty_surface_states_below_conduction_bottom_eV": 0.28, "tensile_surface_stress_averaged_over_directions_N_per_m": 0.4, "outer_atoms_move_out_from_slab_middle_A": {"Sb": 0.07, "S": -0.03}}, "ground_state": {"method": "r²SCAN", "program": "dft", "energy_above_hull_meV_per_atom": 0, "magnetic_order": "none"}, "notes_on_the_results": {"notes": ["The band edges in HSE06 rest on its gap for the crystal, of 1.54 eV. In our tests on eight semiconductors of Ru or Ir, HSE06's gaps were 0.3 eV wider than measured on average, and r²SCAN's were the nearer in six.", "The cut breaks 5.5 Ru–S (2.39 Å) and 5.5 Ru–Sb (2.62 Å) bonds per nm², besides 5.5 Sb–S (3.36 Å) contacts, for the two new faces together.", "The remaining notes are on the crystal's structure and ground state.", "Without spin–orbit coupling, a narrow gap in r²SCAN of a compound of Sb, Te, Hg or Tl can be too wide as well as too narrow."]}, "run_times": {"this_property": ["The learned potential PET-OMat, first guess at the structure, which DFT may not use (12 atoms): 10 s on 4 vCPUs (AMD EPYC).", "The learned potential PET-OMat, screening and relaxations of candidate slabs, 3 runs (at most 128 atoms): from 52 s (1 face) to 3.6 min (14 faces) on 16 vCPUs, summing to 5.5 min.", "r²SCAN relaxation in a fixed cell, 9 runs (cell with vacuum): from 11 s (24 atoms, 9 k-points, 6 steps) to 44 s (36 atoms, 36 k-points, 4 steps) on 16 vCPUs (AMD EPYC), summing to 4.2 min.", "r²SCAN relaxation in a fixed cell (36 atoms, 16 k-points, cell with vacuum, 6 steps): 5 s on one H100 GPU.", "r²SCAN single point, 6 runs: from 11 s (12 atoms, 150 k-points) to 90 s (24 atoms, 25 k-points, cell with vacuum) on 4 vCPUs, summing to 3.2 min.", "r²SCAN single point, 10 runs: from 10 s (24 atoms, 16 k-points, cell with vacuum) to 57 s (36 atoms, 81 k-points, cell with vacuum) on 16 vCPUs, summing to 5.0 min.", "r²SCAN single point with band energies, 2 runs (36 atoms, 25 k-points, cell with vacuum): 28 s (bands at 16 k-points) and 40 s (bands at 20 k-points) on 16 vCPUs (AMD EPYC).", "r²SCAN single point with band energies, 2 runs (12 atoms, bands at 1 k-point): 5 s (36 k-points) and 10 s (72 k-points) on 4 vCPUs.", "HSE06 single point with band energies (12 atoms, 72 k-points, bands at 6 k-points): 46 s on 16 vCPUs (AMD EPYC).", "HSE06 single point, 4 runs (24 atoms, cell with vacuum): from 4.3 min (9 k-points) to 27 min (16 k-points) on 16 vCPUs (AMD EPYC), summing to 47 min.", "Together these used 17 vCPU-hours and 5 s of an H100.", "These runs were for 4 cuts of its faces together."]}}